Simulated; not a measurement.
{"formula": "Sr2Ca2In2N", "space_group": "I4_1/amd", "property": "phonon-limited electrical resistivity", "method": {"name": "Harmonic phonons and their coupling to the electrons by linear response in r²SCAN, without spin–orbit coupling, and then the Boltzmann equation, whose result our own script scales to the converged plasma energy", "program": "dft", "known_error": "In our tests it gave 0.35 to 1.6 times the measured resistivities of 37 compounds, and typically 0.85 times."}, "notes": ["The mesh of phonons stands for a supercell 16 Å wide. The electrons' smearing of 0.4 eV, with which the phonons were calculated, can hide a weak charge-density wave. For the sums over the Fermi surface, the phonons and their coupling were interpolated onto a much denser mesh.", "The resistivity that is given without an axis is the inverse of the conductivity's mean over directions, the mean free path is a mean too, and the plasma energy a root mean square.", "In our tests on 20 superconductors, λ in r²SCAN was typically 1.5 times the value inferred from experiment."], "caution": "Some of these results are doubtful; see the notes after them.", "structure": {"origin_choice": 2, "cell": {"a": 5.199, "c": 28.493}, "sites": [["Sr", "8e", 0, 0.25, 0.1266], ["Ca", "8e", 0, 0.25, 0.7928], ["In", "8e", 0, 0.25, 0.2829], ["N", "4a", 0, 0.75, 0.125]], "relaxed_in": "r²SCAN", "starting_structure": "a calculated one, made by putting other elements into a structure from the Materials Project or the Crystallography Open Database and relaxing it with the learned potential PET-OMat"}, "values": {"resistivity_300K_microohm_cm": 58, "resistivity_by_axis_300K_microohm_cm": {"a": 46, "c": 130}, "resistivity_rise_300K_percent_per_K": 0.35, "resistivity_77K_microohm_cm": 12, "resistivity_of_8nm_wire_along_best_of_three_axes_300K_microohm_cm": 68, "current_weighted_mean_free_path_300K_nm": 7.8, "drude_lifetime_300K_fs": 16, "electronic_thermal_conductivity_by_wiedemann_franz_300K_W_per_m_K": 13, "plasma_energy_eV": 2.3, "plasma_energy_by_axis_eV": {"a": 2.6, "c": 1.6}, "root_mean_square_fermi_speed_1e6_m_per_s": 0.45, "states_of_both_spins_at_fermi_level_per_eV_per_atom": 0.28, "electron_phonon_coupling_lambda": 0.24, "transport_electron_phonon_coupling": 0.26, "phonon_energy_below_which_half_of_the_transport_coupling_lies_meV": 9.1, "phonon_energy_below_which_half_of_the_resistivity_at_77K_lies_meV": 8.8}, "ground_state": {"method": "r²SCAN", "program": "dft", "energy_above_hull_meV_per_atom": 10, "magnetic_order": "none"}, "notes_on_the_results": {"notes": ["The density of states is averaged over much less than 0.1 eV, and a mean over that range differs from it.", "In μΩ cm, the resistivity is 1207 times the transport coupling, λ_tr, over the square of the plasma energy in eV, times 0.98 for how fully 300 K excites the phonons, and times 1.02 for the rest: the current favours the states that scatter least, and the bands change within kT of the Fermi level. The rise with temperature and the value at 77 K are by Ziman's formula, which at 77 K lay 10 to 80% above the full Boltzmann equation in our tests.", "The wire is a square one along a, the best of three directions at right angles, whose walls scatter every electron diffusely. Wires in other directions may differ: in our two tests on cubic metals, they gave up to 7% more in NiAl, and about twice as much in ReO₃.", "The mean free path isn't scaled to the converged plasma energy, and its convergence with the mesh for the Fermi surface wasn't checked. With an eighth of the points on the mesh for the Fermi surface, the resistivity comes out within 1%, and changes by up to 3% along single directions, and the wire's differs by under 1%. The full mesh's density of states is within 3% of the converged one. The phonons' own mesh wasn't refined. The phonons were calculated directly at none of the wavevectors that would double the primitive cell, so an instability there could be missed."]}, "run_times": {"this_property": ["r²SCAN single point, 2 runs (14 atoms): 14 s (25 k-points) and 23 s (256 k-points) on 4 vCPUs (Intel Xeon).", "r²SCAN relaxation (14 atoms, 100 k-points, 2 steps): 11 s on 16 vCPUs (Intel Xeon).", "r²SCAN DFPT electron–phonon coupling with its ground state, Boltzmann resistivity and Eliashberg equations (14 atoms, 72 k-points, 9-point q-mesh, 1,944-point fine k- and q-mesh): 50 min on 60 vCPUs (Intel Xeon).", "Together these used 50 vCPU-hours."]}}